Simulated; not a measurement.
{"material": "amorphous Sb₁₃In₆Se₈₁", "nominal_atomic_percent": {"In": 6.0, "Sb": 13.0, "Se": 81.0}, "how_its_cells_were_made": "A learned potential (a NEP) cooled 6 melts of about 100 atoms (starting temperature 1200 K) at 0.7 to 2.1 K/ps, under 0.3 GPa, and another, PET-MAD, annealed them. VASP, in r²SCAN+rVV10 without spin, then relaxed each glass's atoms and volume at 0 K. The melts were cooled under a load, which was chosen to bring six trial glasses near their measured densities. So fast a quench leaves more disorder than a real glass has, and the composition may really crystallise or unmix.", "cells": 6, "density": {"method": "The volume that VASP's r²SCAN+rVV10 gave after the learned potential's quench.", "known_error": "It was about 4% under the measured density in 32 chalcogenide glasses and films.", "g_per_cm3": 4.76}, "thermal_conductivity": {"method": "Calculated by the harmonic theory of Allen and Feldman, in r²SCAN+rVV10 without spin, by our plane-wave PAW DFT code. That relaxed each cell's atoms again at its volume, to 0.003 eV/Å, and found its force constants by perturbation theory, at 300 eV and Γ. They were interpolated to 4×4×4 wavevectors, with the long-ranged forces of the Born charges. Those forces are left out in cells 1, 5 and 6, where the filled and empty levels at that k-point, which may be a defect's, lie within 0.5 eV, and the levels there are smeared by 0.05 eV. A mode's diffusivity sums its couplings to the others by the heat flux, and we gave that sum's delta function a Gaussian's standard deviation of 0.32 to 0.36 meV, which is four spacings of the lower half of the modes. The modes have Bose–Einstein statistics, and the structure is frozen at every temperature. Anharmonicity, the long free paths of sound waves, any electrons' heat and a film's interfaces are left out.", "known_error": "It usually reads low, and it failed its check on changes. For about 35 chalcogenide glasses and films at room temperature, it gave a median of about 0.75 of the measured value, and 0.6 to 1.15 for eight in ten. Most bulk selenides read about 0.7, as did Ge₂Sb₂Te₅, the best-measured film, while one laboratory's films and two Te-rich glasses mostly read high. It followed the changes among bulk Ge–Ga–Se glasses, but among like tellurides it did worse than assuming none. Other temperatures are unchecked, and many such glasses soften or crystallise below 600 K.", "numerical_tests": "In tests on about ten chalcogenide cells, another k-point moved the value at 300 K by up to 4%, and the recommended 500 eV by about 1% at most. Leaving out the Born charges' forces lowered it by 2 to 6%. VASP's force constants, with our own sum, gave 7% more in one cell. Twice the atoms moved GeSe₂'s by −1 ± 3%.", "cautions": ["Some of these results are doubtful; see the notes after them."], "at_300_k_w_per_m_k": 0.14, "its_standard_error_over_the_cells": 0.002, "by_cell_at_300_k_w_per_m_k": {"1": 0.147, "2": 0.139, "3": 0.135, "4": 0.143, "5": 0.133, "6": 0.141}, "thermal_diffusivity_at_300_k_mm2_per_s": 0.106, "by_temperature_w_per_m_k": {"100 K": 0.129, "150 K": 0.135, "200 K": 0.138, "250 K": 0.139, "300 K": 0.14, "400 K": 0.14, "500 K": 0.141, "600 K": 0.141}, "notes_on_the_results": {"cautions": ["In cells 2 and 5, some interpolated modes away from Γ are imaginary, and are left out.", "Cell 2: It had an imaginary mode of 0.3 cm⁻¹ at Γ, and was pushed along that and relaxed again."]}}, "minimum_thermal_conductivity": {"method": "Cahill and Pohl's formula, for comparison, with the speeds of sound from Voigt's averages of VASP's r²SCAN+rVV10 elastic constants. For those a learned potential proposed how the ions follow a strain.", "known_error": "It reads high. For about 35 chalcogenides, the value at 300 K was a median 1.3 times the measured one, and 1.1 to 2.1 for eight in ten. Such cells' Young's moduli average about 14% under the measured ones, so the speeds are probably a little low.", "longitudinal_and_transverse_speeds_km_per_s": [2.17, 1.17], "at_300_k_w_per_m_k": 0.26, "at_high_temperature_w_per_m_k": 0.26}, "thermodynamics": {"method": "Our harmonic sums over the same r²SCAN+rVV10 modes of our DFT code, at constant volume.", "known_error": "They weren't checked against measurements. They leave out anharmonicity, expansion, the glass transition and the configurational entropy.", "heat_capacity_j_per_g_k": {"100 K": 0.215, "150 K": 0.249, "200 K": 0.264, "250 K": 0.272, "300 K": 0.276, "400 K": 0.281, "500 K": 0.284, "600 K": 0.285}, "vibrational_entropy_at_300_k_j_per_k_and_mole_of_atoms": 44.6, "zero_point_energy_mev_per_atom": 23.1}, "vibrations": {"method": "Our sums over the same harmonic r²SCAN+rVV10 modes and Allen–Feldman diffusivities of our DFT code, with the cells pooled. A participation ratio is 1 where all atoms share a mode's energy equally.", "known_error": "They weren't checked against measurements. In four cells of various glasses, VASP's wavenumbers agreed within about 5 cm⁻¹ (root mean square). So small a cell describes the lowest band poorly, and overstates a localised mode's participation ratio.", "columns": ["per cent of the modes", "their mean diffusivity in mm²/s", "per cent of the conductivity at 300 K", "their mean participation ratio at Γ", "per cent of the infrared intensity at Γ, by the Born charges of cells 2, 3 and 4"], "by_wavenumber_per_cm": {"0 to 20": [3.2, 0.413, 12.9, 0.4, 0.3], "20 to 40": [10.5, 0.252, 25.9, 0.49, 2.1], "40 to 60": [12.8, 0.181, 22.6, 0.48, 5.2], "60 to 80": [11.6, 0.13, 14.7, 0.45, 5.8], "80 to 100": [10.4, 0.097, 9.8, 0.39, 6.7], "100 to 120": [8.4, 0.068, 5.5, 0.31, 8.0], "120 to 140": [5.5, 0.035, 1.8, 0.18, 7.4], "140 to 160": [3.5, 0.019, 0.6, 0.1, 9.3], "160 to 180": [4.6, 0.026, 1.1, 0.12, 13.7], "180 to 200": [6.3, 0.032, 1.8, 0.14, 17.3], "200 to 220": [6.4, 0.029, 1.7, 0.15, 10.5], "220 to 240": [5.9, 0.018, 0.9, 0.12, 7.7], "240 to 260": [5.8, 0.009, 0.5, 0.08, 3.1], "260 to 280": [4.4, 0.007, 0.3, 0.06, 2.5], "280 to 300": [0.7, 0.001, 0.0, 0.02, 0.2]}}, "notes_on_the_results": {"remarks": ["2 of the 6 melts showed Bragg peaks at first, and ended amorphous only when cooled again, faster."]}, "run_times": ["r²SCAN+rVV10 relaxation, perturbation theory and Allen–Feldman sums in our DFT code, 3 runs (97 to 104 atoms): 824 to 1,564 s each on 16 vCPUs (AMD EPYC).", "r²SCAN+rVV10 relaxation, perturbation theory with a field and Allen–Feldman sums in our DFT code, 3 runs (97 to 103 atoms): 905 to 3,021 s each on 16 vCPUs (AMD EPYC)."]}